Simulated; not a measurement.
{"formula": "PaAsS4", "space_group": "C2", "property": "orbital make-up of the electronic states", "method": {"name": "r²SCAN+rVV10, with Löwdin's projections of the states", "program": "our DFT code", "known_error": "In our tests on 61 crystals, our DFT code and VASP agreed within 0.05 eV on a centre and 1 point on a share nine times in ten, but another choice of orbitals often changes a share by 10 to 60% of itself, and typically moves a centre by 0.1 eV, or by 0.3 for an early metal's d and 0.7 for a metal's p."}, "notes": ["Our DFT code projects the states on free atoms' orbitals, made orthogonal by Löwdin's method, and our own script averages over energy, so counts and shares are approximate.", "A shell's centre is the mean energy of the middle 80% of its filled states, over all its element's atoms, and its marks are the means around their 10% and 90% points. Its count includes its share of the bonds, so a formally empty shell has one too.", "Energies are from the valence-band top, and states are counted down to −12 eV, or −17 for Pa 6d, As 4s, As 4p and S 3p. A shell may have gaps between its marks, so its centre is a mean and needn't be a level. Weight in a distant band can pull a mark far out, and the centre too.", "In reality the 5f states of Pa are much changed by spin–orbit coupling and by correlation, which are left out, so their figures are only a rough guide.", "The shares of the highest filled and the lowest empty state are means over any states that are degenerate with them. Those within 0.3 eV can differ, since a flatter band nearby can outweigh that state.", "The rest of the states lies in shells that aren't named, such as most elements' outer s, or in no orbital, as between the atoms. Most metals' empty p shells aren't projected on, so their neighbours' counts and shares take in part of that weight.", "The d shell of Pa is wide enough to take in part of the neighbours' states, so its weight in the filled states can be too high.", "The remaining notes are on the crystal's structure and ground state.", "Few compounds of Pa have been made, so a missing competing phase is likelier than usual.", "The gap in r²SCAN+rVV10 is typically 20 to 30% too narrow, by our tests.", "With spin–orbit coupling a gap in r²SCAN+rVV10 is usually too narrow, so it needn't be nearer the real one than the gap without."], "values": {"filled_shells": {"Pa 6d": {"electrons_per_atom": 2.7, "centre_eV": null, "lower_mark_eV": null, "upper_mark_eV": -1.1}, "Pa 5f": {"electrons_per_atom": 1.6, "centre_eV": -1.39, "lower_mark_eV": -3.8, "upper_mark_eV": -0.6}, "As 4s": {"electrons_per_atom": 1.9, "centre_eV": -9.57, "lower_mark_eV": -14.0, "upper_mark_eV": -0.8}, "As 4p": {"electrons_per_atom": 2.5, "centre_eV": null, "lower_mark_eV": null, "upper_mark_eV": -2.0}, "S 3p": {"electrons_per_atom": 4.3, "centre_eV": -2.17, "lower_mark_eV": -4.3, "upper_mark_eV": -0.8}}, "shares_within_0.3_eV_of_the_valence_band_top_percent": {"S 3p": 56, "Pa 5f": 17, "As 4s": 16, "Pa 6d": 5, "As 4p": 4, "the rest": 2}, "shares_within_0.3_eV_of_the_conduction_band_bottom_percent": {"Pa 5f": 91, "S 3p": 3, "Pa 6d": 3, "As 4p": 2, "the rest": 2}, "shares_of_the_highest_filled_state_percent": {"S 3p": 54, "Pa 5f": 21, "As 4s": 16, "As 4p": 3, "Pa 6d": 3, "the rest": 2}, "shares_of_the_lowest_empty_state_percent": {"Pa 5f": 87, "As 4p": 8, "S 3p": 2, "Pa 6d": 1, "the rest": 2}}, "structure": {"cell": {"a": 13.15, "b": 4.02, "c": 6.603, "beta": 119.61}, "sites": [["Pa", "2a", 0, 0, 0], ["As", "2b", 0, 0.6072, 0.5], ["S", "4c", 0.1193, 0.5132, 0.9502], ["S", "4c", 0.1223, 0.9706, 0.4562]], "relaxed_in": "r²SCAN+rVV10", "starting_structure": "a calculated one from the Alexandria database"}, "ground_state": {"method": "r²SCAN+rVV10", "program": "our DFT code", "energy_above_hull_meV_per_atom": 81, "magnetic_order": "none"}, "notes_on_the_results": {"notes": ["Part of Pa 6d lies far down, among the s bands, which pull its lower mark down to −12.4 eV, and can pull its centre too, which comes out at −4.48 eV, so neither is given as a value.", "Part of As 4p lies far down, among the s bands, which pull its lower mark down to −11.8 eV, and can pull its centre too, which comes out at −4.67 eV, so neither is given as a value."]}, "run_times": {"this_property": ["Our DFT code, r²SCAN+rVV10 single point with density of states (6 atoms, 245 k-points, 2,250-point k-mesh for the density of states): 86 s on 16 vCPUs (Intel Xeon)."]}}